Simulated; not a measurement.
{"material": "amorphous Ga₄₆Sn₄₄Zn₁₀ oxide", "nominal_atomic_percent": {"Ga": 17.23, "O": 62.55, "Sn": 16.48, "Zn": 3.75}, "how_its_cells_were_made": "The learned potential PET-MAD-S 1.6 cooled 6 melts of about 103 atoms (starting temperature 3200 to 3900 K) at 71 to 85 K/ps, with its pressure corrected to DFT's, to 45% of their starting temperature, and then to 300 K in a few ps. VASP, in r²SCAN+rVV10 without spin, then relaxed each glass's atoms and volume at 0 K. Springs kept the hot anions from pairing. So fast a quench leaves more disorder than a real glass has, and the composition may really crystallise or unmix.", "cell": "Number 2 of 6. One cell's values scatter about the glass's.", "atoms_in_the_cell": {"Ga": 18, "O": 65, "Sn": 17, "Zn": 4}, "structure": {"method": "A learned potential's quench, last relaxed in r²SCAN+rVV10 by our DFT code.", "cubic_cell_side_angstrom": 10.82, "positions_angstrom": {"Ga": [[3.59, 9.52, 6.92], [9.06, 4.53, 3.53], [9.66, 2.01, 8.46], [6.18, 9.08, 1.65], [6.92, 1.26, 6.64], [8.49, 6.42, 5.48], [2.64, 9.67, 10.1], [8.01, 4.13, 7.05], [10.39, 10.15, 9.82], [3.92, 5.07, 4.31], [3.69, 5.43, 9.47], [0.51, 1.3, 3.11], [8.56, 7.33, 2.66], [0.94, 7.19, 10.6], [5.54, 6.38, 6.94], [10.0, 0.2, 6.15], [1.06, 1.85, 0.15], [1.14, 3.55, 5.13]], "O": [[10.68, 1.7, 1.48], [4.46, 0.91, 3.31], [1.78, 2.06, 4.22], [2.35, 4.87, 8.35], [9.81, 6.44, 3.94], [0.11, 4.09, 3.56], [2.09, 5.16, 4.99], [3.44, 1.83, 8.79], [5.04, 8.43, 0.12], [10.0, 0.87, 4.33], [0.65, 2.75, 9.35], [1.48, 7.94, 3.63], [7.43, 5.39, 10.21], [8.83, 4.53, 5.41], [2.33, 8.65, 0.89], [10.44, 8.9, 0.32], [9.15, 7.6, 6.69], [2.53, 0.24, 6.44], [3.01, 5.74, 2.73], [5.01, 1.39, 6.48], [0.31, 9.54, 5.85], [4.99, 6.59, 8.79], [4.02, 0.05, 0.17], [9.41, 9.11, 2.9], [8.68, 5.47, 1.86], [1.35, 8.37, 9.16], [3.96, 9.67, 8.69], [7.21, 3.94, 3.17], [5.62, 2.82, 1.34], [7.28, 5.82, 6.95], [4.7, 3.88, 9.59], [7.36, 7.17, 4.16], [4.72, 6.56, 5.03], [2.68, 6.26, 10.74], [6.07, 1.43, 9.84], [2.42, 8.05, 6.68], [9.22, 0.87, 9.91], [8.27, 3.24, 0.42], [5.3, 5.83, 0.92], [4.57, 3.35, 4.26], [4.08, 9.57, 5.13], [6.63, 9.67, 3.39], [0.39, 6.83, 1.59], [6.76, 10.63, 7.85], [7.38, 7.71, 1.26], [10.71, 5.8, 9.89], [6.9, 10.32, 0.45], [7.03, 8.52, 9.17], [1.54, 10.55, 2.81], [0.48, 6.2, 7.01], [9.26, 3.89, 8.43], [0.11, 0.71, 7.74], [7.69, 1.21, 2.34], [7.06, 1.32, 4.76], [4.71, 8.3, 2.66], [1.27, 0.16, 10.09], [4.4, 4.93, 6.76], [9.69, 9.33, 8.34], [2.89, 2.86, 6.39], [0.44, 3.23, 6.79], [8.39, 10.06, 5.73], [2.67, 2.23, 0.95], [6.05, 8.22, 6.53], [6.64, 3.01, 7.42], [8.77, 1.59, 6.89]], "Sn": [[7.84, 8.95, 7.37], [1.77, 1.75, 7.7], [4.32, 2.16, 10.65], [5.59, 8.3, 4.51], [0.5, 8.91, 2.12], [6.06, 2.26, 3.3], [3.59, 1.43, 5.05], [8.29, 10.7, 3.79], [6.38, 7.02, 10.29], [4.63, 3.13, 7.58], [3.72, 7.12, 1.41], [5.73, 10.17, 9.6], [0.36, 4.67, 8.3], [7.71, 1.36, 0.35], [6.86, 4.52, 1.21], [0.99, 6.01, 3.35], [0.3, 8.18, 7.32]], "Zn": [[2.56, 6.08, 6.74], [2.01, 9.23, 4.9], [3.2, 0.34, 1.94], [9.27, 4.94, 10.73]]}}, "density": {"method": "The volume that VASP's r²SCAN+rVV10 gave after the learned potential's quench.", "known_error": "It was 4% from the measured density (root mean square) in 45 oxide glasses and dense films.", "g_per_cm3": 6.0}, "thermal_conductivity": {"method": "Calculated by the harmonic theory of Allen and Feldman, in r²SCAN+rVV10 without spin, by our plane-wave PAW DFT code. That relaxed the cell's atoms again at its volume, to 0.003 eV/Å, and found its force constants by perturbation theory, at 500 eV and Γ. They were interpolated to 4×4×4 wavevectors, with the long-ranged forces of the Born charges. A mode's diffusivity sums its couplings to the others by the heat flux, and we gave that sum's delta function a Gaussian's standard deviation of 1.1 meV, which is four spacings of the lower half of the modes. The modes have Bose–Einstein statistics, and the structure is frozen at every temperature. Anharmonicity, the long free paths of sound waves, any electrons' heat and a film's interfaces are left out.", "known_error": "It usually reads low, and it failed its check on films. For about 55 bulk oxide glasses at room temperature, it gave a median 0.8 of the measured value, and 0.65 to 1.1 for eight in ten. About a quarter of those were measured as diffusivities, which we multiplied by our own heat capacities. For 19 oxide and nitride films the median was 0.8 too, but that range was 0.5 to 1.6, and it predicted the changes between one laboratory's films no better than assuming none. In–Zn and In–Ga–Zn oxides read 0.45 to 0.75, and no oxide of Hf or Zr could be checked. Other temperatures are nearly unchecked, and the cold values can be much lower still, as Si₃N₄'s was at 100 K.", "at_300_k_w_per_m_k": 0.862, "along_x_y_and_z_at_300_k_w_per_m_k": [0.869, 0.803, 0.914], "by_temperature_w_per_m_k": {"100 K": 0.447, "150 K": 0.611, "200 K": 0.726, "250 K": 0.806, "300 K": 0.862, "400 K": 0.932, "500 K": 0.97, "600 K": 0.994}}, "dielectric_response": {"method": "Perturbation theory in r²SCAN+rVV10 by our DFT code, on a shifted 2×2×2 mesh, with the ions' part from the harmonic modes at Γ. One soft mode can dominate that part in a cell.", "known_error": "These weren't themselves checked against measurements. In 356 oxide cells both constants were a median 2% above those of a method in VASP, whose static constant erred by about 25% against measured oxides. That one was 1.6 to 1.8 times too high for five of nine films with much La or Zr, and only 0.4 to 0.6 of the four highest measured constants, those of Nb₂O₅, SrTa₂O₆, LaLuO₃ and a bismuth borate.", "electronic_dielectric_constant": 3.95, "static_dielectric_constant": 12.3, "mean_born_charges_e": {"Ga": 3.04, "O": -2.04, "Sn": 4.07, "Zn": 2.22}}, "run_times": ["r²SCAN+rVV10 relaxation, perturbation theory with a field and Allen–Feldman sums in our DFT code (104 atoms): 656 s on 16 vCPUs (AMD EPYC)."]}